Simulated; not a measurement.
{"formula": "RbCu2I3", "space_group": "Cmcm", "property": "spin–orbit splittings at the band edges", "method": {"name": "r²SCAN with spin–orbit coupling", "program": "dft", "known_error": "In our tests on 11 semiconductors with no atom heavier than tellurium, r²SCAN's split-off energies were typically 5% under the measured ones (in Carrier and Wei, arXiv:cond-mat/0403409), while its gaps are usually too narrow, and its spin splittings have had only one test against measurement (Sakano et al., arXiv:1205.3005)."}, "notes": ["The bands, and so the gap, were made self-consistent with spin–orbit coupling, with no atom moved.", "The crystal has an inversion, which with time reversal keeps every level twofold, so no band's spins are split.", "The remaining notes are on the crystal's structure and ground state.", "A real form can lie above another if it is made at high pressure or temperature. DFT can also misrank two forms, as r²SCAN puts rutile above anatase, and hcp Co above bcc.", "r²SCAN binds monovalent Cu in halides too weakly against divalent Cu and the metal, by 0.3 to 0.5 eV for each Cu atom in our tests against measurement. So it makes the real CuCl, CuBr and CuI unstable, and halides with less Cu too stable.", "r²SCAN+rVV10 puts Cu's and Ag's filled d levels too high, so such a compound's gap is typically 1 to 2 eV too narrow, and can close.", "With spin–orbit coupling a gap in r²SCAN+rVV10 is usually too narrow, so it needn't be nearer the real one than the gap without."], "caution": "Some of these results are doubtful; see the notes after them.", "structure": {"cell": {"a": 11.054, "b": 13.493, "c": 5.314}, "sites": [["Rb", "4c", 0, 0.1927, 0.25], ["Cu", "8e", 0.3377, 0, 0], ["I", "4c", 0, 0.612, 0.25], ["I", "8g", 0.2117, 0.8716, 0.25]], "relaxed_in": "r²SCAN+rVV10", "starting_structure": "a calculated one from the Materials Project"}, "values": {"r²SCAN_gap_without_the_coupling_eV": 2.72, "r²SCAN_gap_with_the_coupling_eV": 2.61, "valence_top_at": "Γ", "conduction_bottom_at": "Γ", "valence_spin_splitting_meV": 0, "valence_spin_splitting_coefficient_α_eV_Å": 0, "conduction_spin_splitting_meV": 0, "conduction_spin_splitting_coefficient_α_eV_Å": 0}, "ground_state": {"method": "r²SCAN+rVV10", "program": "dft", "energy_above_hull_meV_per_atom": 11, "magnetic_order": "none"}, "notes_on_the_results": {"notes": ["Without the coupling, the valence edge at Γ has three levels within 264 meV. With it, the second pair of levels there lies 130 meV lower than the first, and the third 450 meV lower. The closest fit to one threefold level has a split-off energy of 340 meV. That doesn't count as a value, since without the coupling another level lies only 92 meV beyond them, and may be among those pairs.", "Without the coupling, the conduction edge isn't a threefold level that lies clear of the other bands, so it gets no split-off energy.", "The remaining notes are on the crystal's structure and ground state.", "Another structure of this formula, one from the Materials Project in space group Pnma, lies 6 meV per atom below the crystal."]}, "run_times": {"this_property": ["r²SCAN single point (12 atoms, 24 k-points): 11 s on 4 vCPUs (Intel Xeon 6975P-C).", "r²SCAN single point (12 atoms, 120 k-points): 7 s on 16 vCPUs (AMD EPYC).", "r²SCAN single point with band energies (12 atoms, 24 k-points, bands at 52 k-points): 20 s on 4 vCPUs (Intel Xeon 6975P-C).", "r²SCAN single point with band energies (12 atoms, 24 k-points, bands at 17 k-points): 6 s on 16 vCPUs (AMD EPYC).", "r²SCAN+SOC single point with band energies (12 atoms, 24 k-points, with a search for the band edges over many further k-points): 20 s on 16 vCPUs (AMD EPYC).", "Together these used 11 vCPU-minutes."]}}